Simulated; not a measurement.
{"formula": "Nd4InSbS9", "space_group": "P4_32_12", "property": "relaxed structure and ground state", "method": {"name": "r²SCAN", "program": "VASP 6.6.1", "in_general": "The crystal is relaxed with density functional theory in VASP, a plane-wave PAW code, using r²SCAN, a meta-GGA functional, with spin. DFT starts from a learned potential's guess (PET-MAD or PET-OMat) where that lies near the starting structure, and from the starting structure too where the guess goes far. A few collinear magnetic orders are tried wherever a moment survives, and the relaxation keeps the starting symmetry unless such an order lowers it. All this is at 0 K, for perfectly ordered crystals, without zero-point energy, spin–orbit coupling, a Hubbard U or long-range dispersion forces. VASP gives the energies, forces and stresses, and our own optimiser moves the atoms and the cell, with the stress corrected for the finite cutoff.", "caveats": ["Holding 4f in the core leaves false steps in formation energy. Beyond La's own error against measurement, our sesquioxides in plain r²SCAN are bound too weakly by 0.4 eV for each Pr, 0.2 for Nd and 0.1 for Sm, Gd or Lu, and too strongly by 0.1 for Tb to Er and 0.25 for Tm.", "The steps are smaller in halides and alloys. The energy above competing phases mostly cancels these steps. A frozen 4f shell overstates the lanthanides' contraction. In our r²SCAN tests against measured cells, insulators' volumes were typically 2% too large with Pr or Nd and 1 to 2% too small with Dy to Tm, against 0.5% too large with Y, La or Lu.", "Our PAW files hold the 4f electrons of Nd in the core, as those of a trivalent ion, so its 4f moments and levels are left out unless a method treats that shell by name."]}, "notes": ["Nd is calculated as trivalent, with its 4f electrons held in the core, so their moment and levels are left out.", "Holding 4f in the core leaves false steps in formation energy. Beyond La's own error against measurement, our sesquioxides in plain r²SCAN are bound too weakly by 0.4 eV for each Pr, 0.2 for Nd and 0.1 for Sm, Gd or Lu, and too strongly by 0.1 for Tb to Er and 0.25 for Tm. The steps are smaller in halides and alloys. The energy above competing phases mostly cancels these steps. A frozen 4f shell overstates the lanthanides' contraction. In our r²SCAN tests against measured cells, insulators' volumes were typically 2% too large with Pr or Nd and 1 to 2% too small with Dy to Tm, against 0.5% too large with Y, La or Lu."], "values": {"volume_Å3_per_atom": 24.34, "density_g_per_cm3": 5.01, "formation_energy_eV_per_atom": -1.799, "band_gap_eV": 2.59, "least_direct_gap_eV": 2.59, "magnetic_order_without_4f_moments": "none"}, "structure": {"cell": {"a": 10.206, "c": 28.034}, "sites": [["Nd", "8b", -0.0008, 0.2347, 0.3006], ["Nd", "8b", 0.01, 0.3482, 0.4477], ["Nd", "8b", 0.0572, 0.726, 0.5934], ["Nd", "8b", 0.0597, 0.2745, 0.5892], ["In", "8b", 0.0116, 0.795, 0.4537], ["Sb", "8b", 0.0096, 0.1372, 0.8064], ["S", "4a", 0.1952, 0.1952, 0], ["S", "4a", 0.819, 0.819, 0], ["S", "8b", -0.0018, 0.4966, 0.7822], ["S", "8b", 0.0051, 0.6013, 0.4016], ["S", "8b", 0.004, 0.9853, 0.398], ["S", "8b", 0.0132, 0.1727, 0.7118], ["S", "8b", 0.0214, 0.8119, 0.7], ["S", "8b", 0.1754, 0.7014, 0.8737], ["S", "8b", 0.1878, 0.2983, 0.3721], ["S", "8b", 0.1975, 0.7987, 0.9928]], "relaxed_in": "r²SCAN", "starting_structure": "a measured one from the Crystallography Open Database", "before_relaxation": {"space_group": "P4_32_12", "cell": {"a": 10.072, "c": 27.829}, "sites": [["Nd", "8b", 0.0016, 0.233, 0.3007], ["Nd", "8b", 0.0103, 0.3494, 0.4472], ["Nd", "8b", 0.0562, 0.7277, 0.5924], ["Nd", "8b", 0.0597, 0.2756, 0.5883], ["In", "8b", 0.013, 0.7957, 0.4531], ["Sb", "8b", 0.0092, 0.1414, 0.8054], ["S", "4a", 0.193, 0.193, 0], ["S", "4a", 0.8165, 0.8165, 0], ["S", "8b", 0.001, 0.4967, 0.7814], ["S", "8b", 0.0036, 0.6021, 0.401], ["S", "8b", 0.0047, 0.9904, 0.3989], ["S", "8b", 0.0099, 0.1771, 0.7112], ["S", "8b", 0.02, 0.812, 0.7003], ["S", "8b", 0.1766, 0.7015, 0.8736], ["S", "8b", 0.1899, 0.2981, 0.372], ["S", "8b", 0.1975, 0.7934, 0.9943]]}}, "measured": ["The calculation began from the structure of COD 4117408 (Zhao et al., Journal of the American Chemical Society, 2012, doi:10.1021/ja2109008)."], "notes_on_the_results": {"notes": ["Relaxed Nd₄InSbS₉: space group P4_32_12, 120 atoms in the primitive cell, 24.34 Å³ per atom, 5.01 g/cm³", "Neighbours: Nd1 has 8 S (6 at 2.79 to 2.90 and 2 at 3.49 to 3.53 Å) [1 more S at 3.73 Å]. Nd2 has 8 S (6 at 2.82 to 2.89 and 2 at 3.67 to 3.73 Å) [1 more S at 3.96 Å]. Nd3 has 8 S (7 at 2.82 to 3.13 and 1 at 3.76 Å). Nd4 has 7 S (6 at 2.81 to 2.95 and 1 at 3.62 Å) [1 more S at 3.84 Å]. In has 4 S at 2.45 to 2.49 Å [InS₄ tetrahedron, angles 105 to 114°]. Sb has 4 S at 2.44 to 2.86 Å [SbS₄, all to one side, with angles of 79 to 162°]. S1 has 2 In at 2.48 Å (110° apart) and 4 Nd (2 at 3.49 and 2 at 3.76 Å). S2 has 4 Nd (2 at 2.85 and 2 at 2.95 Å). S3 and S9 have 4 Nd at 2.79 to 2.94 Å. S4 has 1 In at 2.46 Å and 3 Nd (1 at 2.88, 1 at 2.89 and 1 at 2.90 Å). S5 has 1 In at 2.49 Å, 1 Sb at 2.86 Å and 2 Nd at 2.89 and 2.94 Å. S6 has 2 Sb at 2.47 and 2.68 Å and 3 Nd (1 at 2.89, 1 at 3.62 and 1 at 3.67 Å). S7 has 1 Sb at 2.44 Å and 3 Nd (1 at 2.87, 1 at 2.90 and 1 at 3.13 Å). S8 has 4 Nd (1 at 2.79, 2 at 2.82 and 1 at 2.85 Å). S10 has 1 In at 2.45 Å and 3 Nd (1 at 2.89, 1 at 2.93 and 1 at 3.53 Å). The shortest Nd–Sb distance is 3.80 Å, Sb–Sb 3.81 Å and Nd–In 3.99 Å.", "Formation energy: −1.799 eV per atom, from double hcp Nd (space group P6_3/mmc), tetragonal In (space group I4/mmm), rhombohedral Sb (space group R-3m) and orthorhombic S₈ (space group Fddd).", "Magnetism: no moments survive from a start with parallel spins. Nd's 4f moment is left out, since its 4f electrons are held in the core.", "Band gap (r²SCAN): 2.59 eV, direct, at Γ."]}, "run_times": {"this_calculation": ["The learned potential PET-OMat, first guess at the structure, which DFT may not use (120 atoms): 18 s on 4 vCPUs (Intel Xeon).", "VASP, r²SCAN single point, 2 runs (120 atoms): 2.4 h (8 k-points) and 4.4 h (4 k-points, spin-polarised, light settings) on 16 vCPUs.", "The learned potential PET-OMat, finite-difference Hessian to precondition DFT's relaxation (120 atoms): 39 s on 4 vCPUs (AMD EPYC).", "VASP, r²SCAN relaxation (120 atoms, 4 k-points, 4 steps): 8.5 h on 32 vCPUs (AMD EPYC).", "VASP, r²SCAN single point with band energies (120 atoms, 8 k-points, bands at 21 k-points): 7.2 h on 32 vCPUs (Intel Xeon).", "Together these used 610 vCPU-hours."]}}